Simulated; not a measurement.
{"formula": "CrSn3Se6", "space_group": "R3", "property": "orbital make-up of the electronic states", "method": {"name": "r²SCAN+rVV10, with Löwdin's projections of the states", "program": "our DFT code", "known_error": "In our tests on 61 crystals, our DFT code and VASP agreed within 0.05 eV on a centre and 1 point on a share nine times in ten, but another choice of orbitals often changes a share by 10 to 60% of itself, and typically moves a centre by 0.1 eV, or by 0.3 for an early metal's d and 0.7 for a metal's p."}, "notes": ["Our DFT code projects the states on free atoms' orbitals, made orthogonal by Löwdin's method, and our own script averages over energy, so counts and shares are approximate.", "A shell's centre is the mean energy of the middle 80% of its filled states, over all its element's atoms, and its marks are the means around their 10% and 90% points. Its count includes its share of the bonds, so a formally empty shell has one too.", "Energies are from the Fermi level, and states are counted down to −17 eV. A shell may have gaps between its marks, so its centre is a mean and needn't be a level. Weight in a distant band can pull a mark far out, and the centre too.", "Densities of states are of both spins, and are converged to about 5%, except beside narrow peaks and in dips. Those at the Fermi level are averaged over about 0.1 eV, so beside a steep edge they take in its tail.", "The rest of the states lies in shells that aren't named, such as most elements' outer s, or in no orbital, as between the atoms. Most metals' empty p shells aren't projected on, so their neighbours' counts and shares take in part of that weight.", "These states are calculated without spin–orbit coupling, which would split Se 4p and Sn 5p.", "The remaining notes are on the crystal's structure and ground state.", "Without a U, r²SCAN+rVV10 can turn an insulating sulfide or selenide with moments into a metal, as r²SCAN did GaV₄S₈ in our tests, though most such metals had no gap in HSE06 either.", "r²SCAN+rVV10 can give a metal moments that are too large, or that the real one lacks, and can choose the wrong order."], "structure": {"cell": {"a": 6.834, "c": 18.906}, "sites": [["Cr", "3a", 0, 0, 0], ["Sn", "3a", 0, 0, 0.2023], ["Sn", "3a", 0, 0, 0.4791], ["Sn", "3a", 0, 0, 0.6781], ["Se", "9b", 0.0493, 0.3426, 0.5908], ["Se", "9b", 0.0557, 0.6889, 0.7507]], "relaxed_in": "r²SCAN+rVV10", "starting_structure": "a calculated one from the Alexandria database"}, "values": {"filled_shells": {"Cr 3d": {"electrons_per_atom": 4.8, "centre_eV": -2.51, "lower_mark_eV": -4.9, "upper_mark_eV": -1.0}, "Sn 5s": {"electrons_per_atom": 1.6, "centre_eV": -6.63, "lower_mark_eV": -11.1, "upper_mark_eV": -0.9}, "Sn 5p": {"electrons_per_atom": 1.9, "centre_eV": null, "lower_mark_eV": null, "upper_mark_eV": -1.9}, "Se 4p": {"electrons_per_atom": 4.5, "centre_eV": -3.1, "lower_mark_eV": -6.0, "upper_mark_eV": -1.1}}, "states_at_the_fermi_level_per_eV_per_atom": 0.34, "mean_states_per_eV_per_atom_in_ranges_from_the_fermi_level": {"−1.5 to 0 eV": 0.39, "−0.3 to 0 eV": 0.37, "0 to 0.3 eV": 0.33, "0 to 1.5 eV": 0.31}, "shares_at_the_fermi_level_percent": {"Se 4p": 60, "Sn 5s": 21, "Cr 3d": 9, "Sn 5p": 5, "the rest": 5}, "states_at_the_fermi_level_per_eV_per_atom_of_its_element": {"Cr 3d": 0.31, "Sn 5s": 0.23, "Sn 5p": 0.06, "Se 4p": 0.34}}, "ground_state": {"method": "r²SCAN+rVV10", "program": "our DFT code", "energy_above_hull_meV_per_atom": 105, "magnetic_order": "ferromagnetic"}, "notes_on_the_results": {"notes": ["Part of Sn 5p lies far down, among the s bands, which pull its lower mark down to −13.5 eV, and can pull its centre too, which comes out at −5.24 eV, so neither is given as a value.", "Within 1.5 eV of the Fermi level the density of states, per eV and atom and averaged over about 0.1 eV, is highest (0.74) at the lower end of that range. Within 1.5 eV of the Fermi level it is lowest (0.023) at −0.85 eV."]}, "run_times": {"this_property": ["Our DFT code, r²SCAN+rVV10 single point with density of states (10 atoms, 7×7×7 k-mesh, 12×12×12 k-mesh for the density of states, spin-polarised): 2.6 min on 16 vCPUs (AMD EPYC)."]}}